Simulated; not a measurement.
{"formula": "HfMn4B2", "space_group": "Cmmm", "property": "magnetocrystalline anisotropy and orbital moments", "method": {"name": "r²SCAN with spin–orbit coupling, in the projected form, by second variation, summed by tetrahedra", "program": "dft", "known_error": "On 20 ferromagnetic metals in our tests, given their measured structures and orders, it had the measured easy direction for 16 and the anisotropy constant within a factor of two for 10, but another order can reverse its sign. r²SCAN has no unique form for spins that can tilt. On 60 random magnets with small cells, in the DFT code but with smearing, older PAW data and coarser k-meshes, the spin–orbit part in its multicollinear form, which we trust less, differed from the projected form's by a median of 21%, and had the other sign for 6. In the projected form, second variation came within 10% of self-consistent runs for 56 of the 58 of those that had both."}, "notes": ["The anisotropy is for 0 K, and includes the dipolar energy. We haven't tested the orbital moments against measurements.", "The remaining notes are on the crystal's structure and ground state.", "r²SCAN can give a metal moments that are too large, or that the real one lacks, and can choose the wrong order."], "caution": "Some of these results are doubtful; see the notes after them.", "values": {"anisotropy_constant_MJ_per_m3": 0.93, "anisotropy_energy_meV_per_magnetic_atom": 0.12, "easy_axis": "b", "hard_axis": "a", "direction_is_clear_of_the_k_point_error": true, "orbital_moments_μB": {"spins along b": {"Mn1": 0.004, "Mn2": 0.006}, "spins along c": {"Mn1": 0.003, "Mn2": 0.016}}}, "structure": {"cell": {"a": 3.371, "b": 13.238, "c": 3.582}, "sites": [["Hf", "2a", 0, 0, 0], ["Mn", "4i", 0, 0.3265, 0], ["Mn", "4j", 0, 0.1758, 0.5], ["B", "4j", 0, 0.4328, 0.5]], "relaxed_in": "r²SCAN", "starting_structure": "a calculated one from the Alexandria database"}, "ground_state": {"method": "r²SCAN", "program": "dft", "energy_above_hull_meV_per_atom": 108, "magnetic_order": "antiferromagnetic"}, "notes_on_the_results": {"notes": ["In the calculated order, spins are opposed in all of the Mn1–Mn2 pairs at 2.46 Å and in none of the Mn2–Mn2 pairs at 2.59 Å. An element's sites are numbered as they come in the structure. The real crystal's pattern can be another.", "Spin–orbit coupling is added to the collinear state by second variation. In r²SCAN the spin moments within atomic spheres are Mn1 ±2.88, Mn2 ±2.28 μB.", "The easiest direction is b. Spins along c cost 0.117 meV per magnetic atom more, and along a, the hardest, 0.141. The barrier between the first two is K = 0.93 MJ/m³, to within about 0.02 from the k-points and how they are summed.", "In meV per magnetic atom, the energy along c less that along b is made of +0.035 from spin–orbit coupling in second variation with smearing, +0.001 from removing the smearing and +0.081 from the dipolar fields between the atoms (without a sample's shape). Half the change in each element's spin–orbit energy is Hf +0.115, Mn −0.083, B +0.000. That splits what two elements cause together equally between them, and would add up to the first part if second order were exact.", "Orbital moments are means over a site's atoms, projected on orthogonalised (Löwdin) atomic orbitals, in second variation, and positive where parallel to the atom's spin.", "The elements' parts nearly cancel, so second variation may be far off a self-consistent result.", "The dipolar part is summed over the spin density of the run without spin–orbit coupling. It leaves out each atom's field on itself, taking an atom to be all the points that lie nearest to it. With touching spheres as the atoms, it would be +0.082 meV per magnetic atom, in place of +0.081.", "In its projected form, r²SCAN sees the spin density only along the direction that is being tested, so a tilt of the spins away from that direction has no exchange field.", "The finest k-mesh has 2,904 points. The directions' energies are summed on it by tetrahedra, which have no smearing but converge more slowly with the k-mesh. The density, the spin and orbital moments and the elements' shares have a Gaussian smearing of 0.1 eV. The PAW data and the cutoff, of 528 eV, are the defaults of the DFT code."]}, "run_times": {"this_property": ["r²SCAN single point (14 atoms, 363 k-points, spin-polarised): 19 s on 8 vCPUs (Intel Xeon).", "NumPy and SciPy, dipolar sum over the spin density: 4 s on 8 vCPUs (Intel Xeon).", "r²SCAN single point with force-theorem magnetic anisotropy, continued from the converged state (14 atoms, 363 k-points, 2,904-point k-mesh for the non-self-consistent bands, spin-polarised): 4.3 min on 8 vCPUs (Intel Xeon).", "Together these used 38 vCPU-minutes."]}}